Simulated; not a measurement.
{"material": "α-In₂Se₃-type In₂S₃ (fourfold side up) on α-In₂Se₃-type In₂S₃ (fourfold side down), antiparallel, at −4% biaxial strain", "series": ["α-In₂Se₃-type In₂S₃ (fourfold side up) on α-In₂Se₃-type In₂S₃ (fourfold side down), antiparallel: the biaxial strain changes"], "method": "Plane-wave PAW DFT in VASP, with static nuclei and a dipole correction, for a free-standing stack. It's relaxed in r²SCAN+rVV10 at 380 eV and 12×12 k-points, and again in each of rev-vdW-DF2, optB86b-vdW and LDA, on that method's own lattice. The lattice is the lone layer's, with the stated strain (positive is tensile). HSE06-D3(BJ) gives single points on the r²SCAN+rVV10 structures, at 350 eV and 6×6 k-points. Levels are generalised Kohn–Sham ones, on the mesh and the lines of symmetry, or for HSE06 on its mesh and at the main method's edges and valleys. Spin–orbit coupling is left out unless it's named, and starts with spin were tried in r²SCAN+rVV10. Each layer's type of structure is assumed, and it may never have been made in that form. The whole upper layer is shifted along the cell's long diagonal, and at each shift only its mean place in the plane is held. Each stacking keeps its symmetry, which in the hollows is threefold. Barriers and stresses are read from a Fourier series through those energies and slopes. Real bilayers switch by moving their walls, so the barrier gives no coercive field. The FFT grids are set by hand, so that compared runs share them, and VASP warns wherever one is under its accurate size.", "definitions": "In the eclipsed stacking the facing anions lie over each other, and the hollow ones are a third and two thirds of the cell's long diagonal from it. A stacking's letters are its planes' sites from the bottom, with capitals for the anions and a space between layers. Two layers are parallel if the sites run the same way from the first plane of each to its second. The binding energy is against the layers alone on the same lattice, per area of one interface, and a spacing is between the facing planes of atoms. The potential's step is the electrostatic potential in the vacuum above less that below, and so is positive where the dipole points up. An electron's vacuum level is that much higher below than above. The polarisation is the dipole per area, which is ε₀ times the step. The moved electrons are those that cross the middle of a gap as the layers are put together.", "known_errors": ["Against measurements, r²SCAN+rVV10's mean absolute error, as a share of their mean, is 16% for the steps of BN's and four dichalcogenides' parallel stacks of 2 to 6 layers (chiefly Wang et al., arXiv:2108.07659, and Cao et al., arXiv:2407.20303; 14 values, mostly too low; 18% in changes between like cases, with 13 of 16 the right way; mark met); 2.8% for a BN bilayer's steps up to 1.7 GPa (arXiv:2609.30491; 5 values, mostly too high; 13% in changes between like cases, with 10 of 10 the right way; mark met); 6% for the splittings at K between the layers of WSe₂ (2 values; 36% in changes between like cases, with 1 of 1 the right way; mark met); 7% for bilayers' shear modes (10 values, mostly too low; 29% in changes between like cases, with 4 of 4 the right way; mark met); 6% for their breathing modes (7 values, mostly too low; 48% in changes between like cases, with 5 of 5 the right way; mark met); 51% for a shear wall's width in WS₂ (Weston et al., arXiv:1911.12664, who don't define it; 1 value, too high; mark missed); 0.3% for hexagonal layers' lattice constants, against their bulk crystals' (11 values, mostly too high; 2.2% in changes between like cases, with 53 of 53 the right way; mark met); 1.6% for the distances between layers' middles, against their bulk crystals' (13 values, mostly too high; 3.4% in changes between like cases, with 67 of 67 the right way; mark met). The marks are our own, and were set beforehand.", "Barriers and binding energies weren't checked against measurements. In an early sample of these bilayers, the bridge's energy differs from the RPA's by 6% (40 cases, and 30% at worst) in r²SCAN+rVV10, and by 77% (40 cases, mostly above, and 124% at worst) in HSE06-D3(BJ). Neither the RPA nor HSE06-D3(BJ) has its own spacings, on which that energy depends steeply.", "The LDA has no long-range dispersion. Its binding energies in an early sample of bilayers differ from r²SCAN+rVV10's by 34% (144 cases, mostly below, and 50% at worst).", "In an early sample, Quantum ESPRESSO differs from VASP by 7% (47 cases, mostly below, and at worst −9.9 against +1.9 mV) in the step, and 11% (56 cases, mostly below, and 18% at worst) in the bridge's energy. Each such percentage is the sum of the differences' sizes over the sum of the values'. A later case can differ by more than the sample's worst.", "A Janus layer's own step differs between the codes through Quantum ESPRESSO's potentials, which were made for PBE. In one MoSSe layer its step is 11% under VASP's with PseudoDojo's and 5% over with SG15's, while harder potentials move VASP's by under 2%.", "Band edges and gaps weren't checked against measurements. These methods' gaps, HSE06's included, are usually under a free layer's quasiparticle gap.", "Sliding needn't be the easiest way out of a hollow, since a layer of this type can also change into its β form. "], "doubts": ["Some of these results are doubtful; see the notes after them."], "layers_from_the_bottom": [{"layer": "α-In₂Se₃-type In₂S₃ (fourfold side down)", "structure": "of α-In₂Se₃'s type", "r²SCAN+rVV10": {"own_lattice_constant_A": 3.868, "strain_percent": -4.0, "size_of_its_own_step_V": 1.691}}, {"layer": "α-In₂Se₃-type In₂S₃ (fourfold side up)", "structure": "of α-In₂Se₃'s type", "r²SCAN+rVV10": {"own_lattice_constant_A": 3.868, "strain_percent": -4.0, "size_of_its_own_step_V": 1.691}}], "symmetry": "The two hollow stackings are each other's mirror images, with the same energy and opposite dipoles. So only the first is listed, and the bridge and the eclipsed stacking have no vertical dipole.", "lattice_constant_A": {"r²SCAN+rVV10": 3.713, "rev-vdW-DF2": 3.735, "optB86b-vdW": 3.727, "LDA": 3.672}, "binding_energy_in_the_lower_hollow_meV_per_A2": {"r²SCAN+rVV10": 16.5, "LDA": 9.46}, "stackings": {"first hollow": {"sites": "AbBcA BaCcB", "spacing_A": {"r²SCAN+rVV10": 3.052, "rev-vdW-DF2": 2.966, "optB86b-vdW": 2.975, "LDA": 2.847}, "potential's_step_mV": {"r²SCAN+rVV10": 3.2, "rev-vdW-DF2": 12.6, "optB86b-vdW": 11.1, "LDA": 17.2, "HSE06-D3(BJ)": 0.5}, "upward_force_left_on_the_upper_layer_eV_per_A_per_cell": {"HSE06-D3(BJ)": -0.084}, "electrons_moved_up_1e12_per_cm2": {"r²SCAN+rVV10": [-0.23]}, "rise_of_the_mean_potential_at_the_atoms_between_the_layers_mV": {"r²SCAN+rVV10": 3.0, "rev-vdW-DF2": 12.5, "rev-vdW-DF2 with spin–orbit coupling": 12.6, "optB86b-vdW": 11.1, "LDA": 17.4, "HSE06": 0.0}, "shear_mode_of_rigid_layers_per_cm": {"r²SCAN+rVV10": 13.6, "rev-vdW-DF2": 13.8, "optB86b-vdW": 13.8, "LDA": 14.3}, "breathing_mode_of_rigid_layers_per_cm": {"r²SCAN+rVV10": 25.3, "rev-vdW-DF2": 25.3, "optB86b-vdW": 25.2, "LDA": 25.5}, "gap_eV": {"r²SCAN+rVV10": 1.481, "rev-vdW-DF2": 0.962, "rev-vdW-DF2 with spin–orbit coupling": 0.934, "optB86b-vdW": 0.988, "LDA": 0.944, "HSE06": 1.948}, "valence_and_conduction_edges_against_the_vacuum_above_eV": {"r²SCAN+rVV10": [-5.405, -3.924], "rev-vdW-DF2": [-5.419, -4.457], "rev-vdW-DF2 with spin–orbit coupling": [-5.388, -4.454], "optB86b-vdW": [-5.366, -4.378], "LDA": [-5.251, -4.308], "HSE06": [-5.678, -3.731]}, "their_places": {"r²SCAN+rVV10": ["Γ, with 51% and 49% on the layers from the bottom", "Γ, with 50% and 50% on the layers from the bottom"], "rev-vdW-DF2 with spin–orbit coupling": ["Γ, with 54% and 46% on the layers from the bottom", "Γ, with 49% and 51% on the layers from the bottom"], "HSE06": ["Γ, with 50% and 50% on the layers from the bottom", "Γ, with 50% and 50% on the layers from the bottom"]}}, "bridge": {"sites": "midway between the hollows", "energy_over_the_first_hollow_meV_per_cell": {"r²SCAN+rVV10": 15.96, "LDA": 16.46, "HSE06-D3(BJ)": 24.18}, "spacing_A": {"r²SCAN+rVV10": 3.175, "LDA": 2.977}, "upward_force_left_on_the_upper_layer_eV_per_A_per_cell": {"HSE06-D3(BJ)": -0.085}}, "eclipsed": {"sites": "AbBcA AcBbA", "energy_over_the_first_hollow_meV_per_cell": {"r²SCAN+rVV10": 76.23, "optB86b-vdW": 80.44, "LDA": 66.34, "HSE06-D3(BJ)": 116.72}, "spacing_A": {"r²SCAN+rVV10": 3.723, "rev-vdW-DF2": 3.643, "optB86b-vdW": 3.64, "LDA": 3.595}, "upward_force_left_on_the_upper_layer_eV_per_A_per_cell": {"HSE06-D3(BJ)": -0.076}}}, "sliding_between_the_hollows": {"change_in_the_step_from_the_first_to_the_second_mV": {"r²SCAN+rVV10": -6.4, "rev-vdW-DF2": -25.1, "optB86b-vdW": -22.1, "LDA": -34.3, "HSE06-D3(BJ)": -0.9}, "half_the_change_in_polarisation_pC_per_m": {"r²SCAN+rVV10": 0.028, "rev-vdW-DF2": 0.111, "optB86b-vdW": 0.098, "LDA": 0.152, "HSE06-D3(BJ)": 0.004}, "methods_agree_on_that_change's_sign": "too small to tell in some", "barrier_from_the_lower_hollow_meV_per_cell": {"r²SCAN+rVV10": 15.96, "LDA": 16.46}, "barrier_from_the_lower_hollow_meV_per_A2": {"r²SCAN+rVV10": 1.337, "LDA": 1.41}, "largest_shear_stress_out_of_the_lower_hollow_MPa": {"r²SCAN+rVV10": 309.0, "LDA": 320.0}}, "lone_wall_between_opposite_domains": {"model": "These are worked out from each method's sliding curve and the layer's stiffness, by the continuum Frenkel–Kontorova model of two flat sheets that share the strain, and not from a cell with a wall in it. A shear wall runs along the slip, and a tensile one across it. The width is the slip over its steepest gradient.", "layer's_C11_and_C12_N_per_m": {"r²SCAN+rVV10": [109.4, 47.2], "rev-vdW-DF2": [96.2, 42.9], "LDA": [104.7, 46.0]}, "shear_wall's_energy_eV_per_nm": {"r²SCAN+rVV10": 0.692, "rev-vdW-DF2": 0.644, "LDA": 0.7}, "shear_wall's_width_nm": {"r²SCAN+rVV10": 4.08, "rev-vdW-DF2": 3.73, "LDA": 3.82}, "tensile_wall's_energy_eV_per_nm": {"r²SCAN+rVV10": 1.298, "rev-vdW-DF2": 1.225, "LDA": 1.323}, "tensile_wall's_width_nm": {"r²SCAN+rVV10": 7.66, "rev-vdW-DF2": 7.09, "LDA": 7.22}}, "r²SCAN+rVV10_along_the_long_diagonal": {"shift_from_the_eclipsed_stacking_A": [0.0, 2.144, 2.68, 3.215], "energy_meV_per_cell": [76.23, 0.0, 7.79, 15.96], "spacing_A": [3.723, 3.052, 3.101, 3.175], "potential's_step_mV": [0.0, 3.2, 10.6, 0.0]}, "r²SCAN+rVV10_structure_in_the_first_hollow": {"cell_A": [[3.2155, -1.8565, 0.0], [3.2155, 1.8565, 0.0], [0.0, 0.0, 31.0]], "fractional_positions": {"S": "0.0000 0.0000 0.2388; 0.3333 0.3333 0.3555; 0.0000 0.0000 0.4508; 0.3333 0.3333 0.5492; 0.6667 0.6667 0.6445; 0.3333 0.3333 0.7612", "In": "0.3333 0.3333 0.2788; 0.6667 0.6667 0.4095; 0.0000 0.0000 0.5905; 0.6667 0.6667 0.7212"}}, "notes_on_the_results": {"doubts": ["A layer's own planes slip into another stacking at these shifts from the eclipsed one, with these energies a cell over the first hollow: in r²SCAN+rVV10 at 1.1 Å (−143 meV); in rev-vdW-DF2 at 1.1 Å (−137 meV); in optB86b-vdW at 1.1 Å (−153 meV) and 2.7 Å (−309 meV); in LDA at 1.1 Å (−156 meV). Holding its mean place shears it, which can set that off. Those points are left out below, and where one lies between the hollows no barrier, stress or wall is given. In the hollows the layers may keep their form only by symmetry."]}, "run_times": ["r²SCAN+rVV10 relaxation in VASP, 4 runs (5 atoms): 147 to 302 s each on 8 vCPUs (AMD EPYC, Intel Xeon).", "r²SCAN+rVV10 relaxation in VASP, 12 runs (5 to 10 atoms): 474 to 2,163 s each on 16 vCPUs (AMD EPYC, Intel Xeon).", "r²SCAN+rVV10 single point and bands in VASP (10 atoms): 261 s on 16 vCPUs (Intel Xeon).", "r²SCAN+rVV10 single points in VASP (10 atoms): 687 s on 16 vCPUs (AMD EPYC).", "rev-vdW-DF2 relaxation in VASP, 7 runs (5 to 10 atoms): 86 to 348 s each on 8 vCPUs (AMD EPYC).", "rev-vdW-DF2 relaxation in VASP, 4 runs (10 atoms): 430 to 1,816 s each on 16 vCPUs (AMD EPYC, Intel Xeon).", "rev-vdW-DF2 single point and bands in VASP (10 atoms): 137 s on 16 vCPUs (Intel Xeon).", "rev-vdW-DF2 single point and bands with spin–orbit coupling in VASP (10 atoms): 456 s on 32 vCPUs (Intel Xeon).", "rev-vdW-DF2 single points in VASP (10 atoms): 483 s on 8 vCPUs (Intel Xeon).", "optB86b-vdW relaxation in VASP, 7 runs (5 to 10 atoms): 45 to 478 s each on 8 vCPUs (AMD EPYC, Intel Xeon).", "optB86b-vdW relaxation in VASP, 6 runs (10 atoms): 484 to 1,923 s each on 16 vCPUs (AMD EPYC, Intel Xeon).", "optB86b-vdW single point and bands in VASP (10 atoms): 98 s on 16 vCPUs (AMD EPYC).", "optB86b-vdW single points in VASP (10 atoms): 509 s on 8 vCPUs (Intel Xeon).", "LDA relaxation in VASP, 7 runs (5 to 10 atoms): 47 to 246 s each on 8 vCPUs (AMD EPYC, Intel Xeon).", "LDA relaxation in VASP, 4 runs (10 atoms): 261 to 1,862 s each on 16 vCPUs (AMD EPYC, Intel Xeon).", "LDA single point and bands in VASP (10 atoms): 167 s on 16 vCPUs (AMD EPYC).", "LDA single points in VASP (10 atoms): 551 s on 8 vCPUs (AMD EPYC).", "HSE06-D3(BJ) single point in VASP, 3 runs (10 atoms): 1,248 to 2,361 s each on 32 vCPUs (AMD EPYC, Intel Xeon).", "r²SCAN+rVV10 single points with spin in VASP (10 atoms): 600 s on 16 vCPUs (AMD EPYC).", "r²SCAN+rVV10 single points of the layers, together and alone, in VASP (10 atoms): 230 s on 16 vCPUs (AMD EPYC)."]}